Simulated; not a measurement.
{"formula": "C15H15NO8", "space_group": "P-1", "property": "point defect", "of": {"defect": "Cl on O's site", "site": ["O", "2i", 0.2399, 0.1785, 0.4592]}, "method": {"name": "r²SCAN+rVV10 supercell at one k-point, searched from several starting structures in PBEsol, relaxed in VASP, given its energies by single points in our DFT code, corrected for its size, and set against HSE06's band edges", "program": "VASP 6.6.1 for the supercells' structures, with our DFT code for their energies, our DFT code for the band edges and the permittivity, and pydefect 0.10.1 for the correction", "known_error": "Twenty donors' levels were 0.15 eV from measured ones on average, but the seven deeper than 0.1 eV were 0.4 off and the worst 1.4; formation energies were 0.5 eV off for Schottky and Frenkel pairs, nearly all in halides, and a like calculation of neutral oxygen vacancies was 0.8 eV off. All those tests but the oxygen vacancies' had VASP's energies for the supercells, and not our DFT code's. The cells weren't relaxed again in our DFT code, which would usually change the energies only slightly. A capture's relaxation and emission peak are more sensitive to that."}, "notes": ["The remaining notes are on the crystal's structure and ground state.", "In a crystal of molecules, the gap in r²SCAN+rVV10 was typically 35 to 45% narrower than by G₀W₀ in our tests."], "caution": "Some of these results are doubtful; see the notes after them.", "structure": {"cell": {"a": 7.743, "b": 7.926, "c": 13.184, "alpha": 75.27, "beta": 75.21, "gamma": 70.94}, "sites": [["C", "2i", 0.0392, 0.0692, 0.2931], ["C", "2i", 0.0874, 0.9782, 0.1975], ["C", "2i", 0.1071, 0.752, 0.888], ["C", "2i", 0.1365, 0.6329, 0.9923], ["C", "2i", 0.144, 0.5341, 0.656], ["C", "2i", 0.1679, 0.8227, 0.6895], ["C", "2i", 0.171, 0.4119, 0.5912], ["C", "2i", 0.2009, 0.6928, 0.6156], ["C", "2i", 0.2184, 0.7198, 0.7949], ["C", "2i", 0.2546, 0.4504, 0.4848], ["C", "2i", 0.2828, 0.7288, 0.5079], ["C", "2i", 0.2948, 0.8836, 0.1625], ["C", "2i", 0.31, 0.6078, 0.4416], ["C", "2i", 0.3314, 0.3818, 0.0843], ["C", "2i", 0.3964, 0.1269, 0.8454], ["H", "2i", 0.0203, 0.7892, 0.1594], ["H", "2i", 0.0704, 0.9664, 0.3637], ["H", "2i", 0.0786, 0.5055, 0.7394], ["H", "2i", 0.1262, 0.1598, 0.2794], ["H", "2i", 0.1284, 0.2889, 0.6227], ["H", "2i", 0.2239, 0.3116, 0.1141], ["H", "2i", 0.253, 0.9169, 0.6521], ["H", "2i", 0.3259, 0.8522, 0.4758], ["H", "2i", 0.3444, 0.6086, 0.7965], ["H", "2i", 0.3328, 0.4572, 0.1422], ["H", "2i", 0.3252, 0.0688, 0.8082], ["H", "2i", 0.3762, 0.6321, 0.3585], ["H", "2i", 0.356, 0.2746, 0.8244], ["H", "2i", 0.3665, 0.0867, 0.9321], ["H", "2i", 0.4665, 0.2875, 0.0635], ["O", "2i", 0.0198, 0.649, 0.0742], ["O", "2i", 0.0164, 0.1422, 0.7825], ["O", "2i", 0.0535, 0.111, 0.101], ["O", "2i", 0.2399, 0.1785, 0.4592], ["O", "2i", 0.2967, 0.5052, 0.9857], ["O", "2i", 0.3447, 0.7684, 0.108], ["O", "2i", 0.3636, 0.3502, 0.3243], ["O", "2i", 0.4069, 0.9457, 0.1948], ["N", "2i", 0.288, 0.3178, 0.4182]], "relaxed_in": "r²SCAN+rVV10", "starting_structure": "a measured one from the Crystallography Open Database"}, "values": {"host_band_gap_eV": 3.27, "stable_charges": [1, 0, -1], "transition_levels": [{"charges": "+1/0", "above_valence_band_eV": 0.61, "below_conduction_band_eV": 2.66}, {"charges": "0/-1", "above_valence_band_eV": 2.38, "below_conduction_band_eV": 0.89}], "formation_energy_with_fermi_level_at_valence_band_top_eV": {"+1": 0.16, "0": 0.77, "-1": 3.15}, "formation_energy_with_fermi_level_in_mid_gap_eV": 0.77, "growth_for_these_energies": {"chemical_potentials_from_elements_at_0_K_eV": {"Cl": -1.38, "O": -2.08}, "in_equilibrium_with": ["the phases into which the crystal would decompose, in its place", "elemental C", "solid H₂O from the Materials Project", "solid NH₄HCO₃ from the Materials Project", "solid CO₂ from the Materials Project", "solid NH₄Cl from the Materials Project"]}, "unpaired_electrons": {"+1": 0, "0": 1, "-1": 0}, "capture_of_a_carrier": {"charge_before": -1, "captures": "hole", "zero_phonon_line_eV": 2.38, "relaxation_energy_eV": null, "mean_phonon_energy_meV": null, "huang_rhys_factor": null, "classical_barrier_to_nonradiative_capture_eV": null, "emission_peak_if_radiative_eV": null, "emission_width_at_300_K_eV": null}}, "ground_state": {"method": "r²SCAN+rVV10", "program": "our DFT code", "energy_above_hull_meV_per_atom": 325, "magnetic_order": "none"}, "notes_on_the_results": {"notes": ["Charges from +1 to −1 were calculated, in a supercell of 156 atoms whose images lie 9.1 Å apart. There, at one mean-value k-point, away from Γ, VASP relaxed 13 defect structures with PBEsol, and then, with r²SCAN+rVV10, the best at each charge that the defect held. A relaxation stops, often at its first step in the second functional, once it is predicted to gain under 4 meV more in the first or 8 meV in the second, and that gain is counted. One that runs out of steps may have up to 50 meV left. The size correction (after Kumagai and Oba) uses a static permittivity of 2.9 to 3.7 by axis. Of the two sites on which it settled, it is on the one that is lowest at a charge of +1, by 0.39 eV in PBEsol. Its other charges were started only there, and on another site its levels may differ. Of the eight sites that O has, only three were calculated.", "Aligned by the mean electrostatic potential, HSE06's valence-band top lies 0.51 eV below r²SCAN+rVV10's, and its conduction-band bottom 0.45 eV above r²SCAN+rVV10's, whose gap is 2.30 eV with the supercell's settings. Unless it is said below, a deep level stays put while those edges move, so its depth changes by that edge's shift.", "The formation energies and levels are from single points in our DFT code with r²SCAN+rVV10, at the same k-point, on the structures that VASP relaxed: the perfect cell's and the defect's at charges of +1, 0 and −1. The elements' energies are our DFT code's too, as the chemical potentials are. The structures, the spins, the orbitals that decide which states count and the relaxation that follows a capture are VASP's. So are r²SCAN's own gap and band edges above, and the energy by which the perfect crystal traps a carrier, which therefore compares only roughly with the energies here.", "At a charge of +1, it has 1 N at 1.77 Å, where O had 1 N at 1.23 Å. At a charge of 0, with one unpaired electron and 61% of the atoms' spin on one N and one O, it has 1 N at 1.86 Å, where O had 1 N at 1.23 Å, and lies 0.4 Å off the site. At a charge of −1, it has 4 H at 2.24 to 2.58 Å, where O had 1 N at 1.23 Å and 1 H at 2.42 Å (of which 1 N is now 2.75 Å away), and lies 1.5 Å off the site, and one O atom has moved 0.7 Å away from the defect's site.", "By these energies the crystal can't form from H₂, N₂ and O₂ at 1000 K and 1 bar (−0.71 eV for H, −1.03 eV for N and −1.10 eV for O), so, of the growths that its competing phases allow, the one that needs the least of those gases is taken, whether or not it is the best. These energies put the crystal 325 meV per atom above its competing phases of other formulas, so it is taken as level with them, which narrows the chemical potentials' range or fixes them.", "At a charge of −1 the defect can capture a hole from the valence-band top, which frees 2.38 eV. The energy that the atoms then give to phonons is uncertain, since before they move the captured carrier may lie partly in a band, so it isn't given, and nor is what follows from it. Any error in HSE06's gap passes into these energies. The hole is taken from its band's edge, though by this method it first traps itself in this crystal, by 0.49 eV, which would lower the zero-phonon line by as much.", "It didn't settle on every site, so a lower one may have been missed.", "With the Fermi level less than 0.12 eV below the conduction-band bottom its energy is below zero, so it would form until it had pushed the Fermi level back. No growth is in equilibrium with so unstable a crystal. Its own atoms' chemical potentials are on average 0.32 eV higher than those that are used, and one element's may be many times that, which would shift the formation energies, but not the levels. The supercell's shape and volume were held, and the strain around this Cl reaches its images, so the formation energies may be too high or too low.", "By this method, the last hole at a charge of +1 is bound hardly more deeply, if at all, than one that traps itself in the perfect crystal, which gains 0.49 eV with its self-interaction avoided. So it may belong or pass to the host, and that charge may not be stable. Only the nearest neighbours are listed, so longer bonds may be left out. HSE06 often makes so wide a gap too narrow, by a few tenths of an eV or, in the widest, by over 2 eV, so levels may lie further from one edge or both than is given, and one just inside the true gap may be missed. The edges' error also passes into the formation energies of charged states, and of those with a shallow or localised carrier."]}, "run_times": {"this_property": ["Our DFT code, r²SCAN single point, 2 runs (78 atoms): 13 s (18 k-points) and 26 s (75 k-points) on 16 vCPUs.", "Our DFT code, r²SCAN single point with band energies, 3 runs (78 atoms): from 31 s (18 k-points, bands at 60 k-points) to 48 s (18 k-points, bands at 96 k-points) on 16 vCPUs (Intel Xeon), summing to 2.0 min.", "Our DFT code, HSE06 single point with band energies (78 atoms, 12 k-points, bands at 3 k-points): 6.3 min on 32 vCPUs (Intel Xeon).", "Our DFT code, r²SCAN DFPT Γ-point phonons, permittivity and Born charges with their ground state (78 atoms, 24 k-points, further k-points of its own for the field's response): 11 min on 16 vCPUs (Intel Xeon).", "pydefect, finite-size charge corrections, 12 runs: 2 to 4 s each on 4 vCPUs, summing to 28 s.", "Our DFT code, r²SCAN+rVV10 single point, 4 runs (156 atoms, 1 k-point): from 40 s to 81 s (spin-polarised) on 4 vCPUs (Intel Xeon), summing to 3.5 min.", "Our DFT code, r²SCAN+rVV10 single point with band energies (78 atoms, 32 k-points, bands at 4 k-points): 26 s on 16 vCPUs (Intel Xeon).", "Its runs, timed or not, include those on the perfect crystal, and any on an element, but not those behind its hull of competing phases."]}}